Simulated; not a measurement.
{"formula": "Hf3Pd12Bi", "space_group": "P4/mmm", "property": "electric field gradients and quadrupole couplings", "method": {"name": "r²SCAN", "program": "our DFT code", "known_error": "In our tests on 74 crystals, 83 quadrupole couplings of various elements lay typically 10% from the measured ones, and within 25% four times in five, though small ones can be far off."}, "notes": ["The gradients are for atoms at rest. Vzz is the tensor's principal value of largest size. A coupling is the size of eQVzz/h, for the isotope's tabulated quadrupole moment Q (Stone, IAEA, INDC(NDS)-0833, 2021, and for Bi arXiv:2503.19488). A site's number counts its element's sites in the structure's order. The gradients are calculated with harder PAW data than usual, which can change the gradients at elements other than Bi by about a tenth.", "Spin–orbit coupling is left out, which can move the gradients at and beside Hf and Bi. In our tests it moved some heavy elements' by next to nothing, and Bi's in Bi₂Se₃ by over half."], "caution": "Some of these results are doubtful; see the notes after them.", "structure": {"cell": {"a": 4.005, "c": 16.118}, "sites": [["Hf", "1a", 0, 0, 0], ["Hf", "2g", 0, 0, 0.2464], ["Pd", "1c", 0.5, 0.5, 0], ["Pd", "1d", 0.5, 0.5, 0.5], ["Pd", "2h", 0.5, 0.5, 0.2443], ["Pd", "4i", 0, 0.5, 0.122], ["Pd", "4i", 0, 0.5, 0.3646], ["Bi", "1b", 0, 0, 0.5]], "relaxed_in": "r²SCAN", "starting_structure": "a guess, made by putting other elements into another crystal's structure, and relaxing or resizing it with learned potentials"}, "values": {"sites": {"Hf1": {"Vzz_1e21_V_per_m2": -2.28, "asymmetry": 0.0, "isotope": "177Hf", "quadrupole_coupling_size_MHz": 186, "highest_NQR_line_MHz": 39.8}, "Hf2": {"Vzz_1e21_V_per_m2": -0.67, "asymmetry": 0.0, "isotope": "177Hf", "quadrupole_coupling_size_MHz": 54.8, "highest_NQR_line_MHz": 11.7}, "Pd1": {"Vzz_1e21_V_per_m2": -9.85, "asymmetry": 0.0, "isotope": "105Pd", "quadrupole_coupling_size_MHz": 157, "highest_NQR_line_MHz": 47.2}, "Pd2": {"Vzz_1e21_V_per_m2": -7.4, "asymmetry": 0.0, "isotope": "105Pd", "quadrupole_coupling_size_MHz": 118, "highest_NQR_line_MHz": 35.4}, "Pd3": {"Vzz_1e21_V_per_m2": -9.8, "asymmetry": 0.0, "isotope": "105Pd", "quadrupole_coupling_size_MHz": 156, "highest_NQR_line_MHz": 46.9}, "Pd4": {"Vzz_1e21_V_per_m2": -9.78, "asymmetry": 0.12, "isotope": "105Pd", "quadrupole_coupling_size_MHz": 156, "highest_NQR_line_MHz": 46.7}, "Pd5": {"Vzz_1e21_V_per_m2": -9.92, "asymmetry": 0.22, "isotope": "105Pd", "quadrupole_coupling_size_MHz": 158, "highest_NQR_line_MHz": 47.1}, "Bi": {"Vzz_1e21_V_per_m2": 12.0, "asymmetry": 0.0, "Vzz_axis": "along c", "isotope": "209Bi", "quadrupole_coupling_size_MHz": 122, "highest_NQR_line_MHz": 20.4}}}, "ground_state": {"method": "r²SCAN", "program": "our DFT code", "energy_above_hull_meV_per_atom": 7, "magnetic_order": "none"}, "notes_on_the_results": {"notes": ["At Bi, a coarser mesh of k-points changes the gradient by 7%.", "By Löwdin's projections, Bi's p orbital along the axis of Vzz holds 1.06 electrons, and the two across it 1.07 each on average. These counts move charge from anions to cations, so they compare only between sites with like neighbours, and to about 0.03 electron. In our tests an imbalance of under 0.2 electron followed the gradient poorly.", "The gradient at Pd1, Pd2, Pd3, Pd4 and Pd5 is what is left of large parts that cancel. In our repeats of gradients over 0.3 × 10²¹ V/m² that passed our other checks, our DFT code's and VASP's sizes differed by over a quarter at 3 of 36 sites of Pd and 12 of 55 of Pt.", "At Hf1, Hf2, Pd1, Pd2, Pd3, Pd4 and Pd5, a coarser mesh of k-points may change the gradient by up to a quarter, or by 0.04 × 10²¹ V/m² where it is small.", "The remaining notes are on the crystal's structure and ground state.", "Spin–orbit coupling takes the ground state's density of states at the Fermi level from 0.37 to 0.28 per eV per atom."]}, "run_times": {"this_property": ["Our DFT code, r²SCAN single point with electric field gradients (16 atoms, 726 k-points, 800 eV cutoff): 2.3 min on 16 vCPUs (Intel Xeon).", "Our DFT code, r²SCAN single point with electric field gradients (16 atoms, 324 k-points, 800 eV cutoff): 2.5 min on 4 vCPUs (Intel Xeon).", "Our DFT code, r²SCAN single point (16 atoms, 864 k-points): 51 s on 16 vCPUs (Intel Xeon).", "Together these used 60 vCPU-minutes."]}}